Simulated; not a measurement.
{"material": "amorphous SiO₂/largely crystalline HfO₂ with an oxide layer of 75% Al and 25% Pb", "family": "dipole layers between amorphous silica and largely crystalline hafnia", "design": {"dopant": "Pb", "codopant": "Al", "share": 75}, "added_cations_1e14_per_cm2": {"Al": 5.44, "Pb": 1.81}, "method": "Learned potentials made this structure. NEP89 quenched the two films, and PET-MAD relaxed them, and then, with every mass set to 25 u, melted the middle of the stack at 5000 K, held it at 3200 K for 4.5 ps, cooled it to 1400 K in 9 ps and then to 100 K, and relaxed it. r²SCAN at 500 eV (PAW, Γ point, dipole correction) then relaxed it for up to 12 steps, towards 0.12 eV/Å. Atoms tagged 0 stayed where the potentials put them, and those tagged 2 moved as one body. The undoped stacks' and crystalline oxides' values were calculated beforehand in the DFT code, with the same PAW files. A threshold shift is the vacuum step of a blank, which is the same stack with a layer of HfO₂, less this stack's.", "check_against_measurements": "This method missed its check: for six elements, differences between mean shifts were 0.32 V off, where 0.25 was allowed and predicting no change gives 0.44. That supports a large change's direction, and not its size. The other quantities are unchecked. Measured with Al alone, in other stacks: +40 mV for each 10¹⁴/cm² (Suarez-Segovia et al., IEEE Electron Device Letters), and +0.12 V for 0.56 nm of its oxide (Zheng et al., IEEE Transactions on Electron Devices, 2022). No measured shift was compared for Pb.", "limits": "There is no silicon channel, gate metal or fixed charge, and the layer was put at the interface by hand. The potentials have no explicit long-range electrostatics. PET-MAD's energies favour large dipoles more than r²SCAN's do, so it probably exaggerates differences between layers. The slab's free faces can set its gap. The melt's height is fixed by an assumed volume for each oxide, which the added thickness mostly repeats.", "note": "This is one small glass. Its step scatters from glass to glass by 0.6 to 1.2 V, depending on the layer, so only the mean of many is a prediction. A state's shares are as the DFT code divides it among the atoms, and another division would give other shares.", "zero_of_the_shifts": "The blank only adds HfO₂ to HfO₂, which should shift nothing, yet its vacuum step lies 0.26 ± 0.05 V from that of the stack with no layer, for an unknown cause. So the zero of these shifts is unsure by about that much, and those from the blank were mostly more negative than the measured ones. This layer's mean shift is negative from the blank and positive from the stack with no layer, so the calculation doesn't show which way it moves a threshold.", "threshold_shift_of_all_cells_V": {"mean": -0.208, "standard_error": 0.081, "cells": 128, "mean_from_the_stack_with_no_layer": 0.057}, "r2SCAN": {"vacuum_step_hafnia_less_silica_eV": 0.309, "slab_gap_eV": 3.473, "highest_filled_state_shares": {"O": 0.94, "Si": 0.0, "Hf": 0.04, "Al": 0.02, "Pb": 0.0}, "lowest_empty_state_shares": {"O": 0.64, "Si": 0.28, "Hf": 0.0, "Al": 0.02, "Pb": 0.06}, "threshold_shift_V": -1.277, "largest_force_left_eV_per_angstrom": 0.061, "dopants": {"Al": {"effective_coordination_number": 3.89, "oxygen_bond_angstrom": 1.78, "share_of_its_oxygens_on_Si": 0.47, "share_of_its_oxygens_on_Hf": 0.37}, "Pb": {"effective_coordination_number": 3.07, "oxygen_bond_angstrom": 2.305, "share_of_its_oxygens_on_Si": 0.43, "share_of_its_oxygens_on_Hf": 0.43}}, "Si_O_Si_bridges": 42, "oxygens_on_one_Si": 12, "O_O_bonds": 0}, "structure_from_the_learned_potentials": {"cell_angstrom": [10.5, 10.5, 29.0], "elements": "O O O Si O O Si O O Si Si Si O O Si Si O Si O Si O Si Si Si O O Si O Si O O O Si Si O O Si O O Si O O Si O O O O O O O O O O Si O Si Si O O Si O O O O O O O O Si O O O O Hf Hf O O O O O O O O Hf Hf O O Hf O O O Hf O O O O Hf Hf O O O O Hf O Hf O O O Hf O Hf Hf O O O O O Hf Hf Hf O O O Hf Hf O O Hf O Hf O O O Hf O Hf O O O O Hf O Hf O Al O O Al Pb Al Al O O O Al O O O Pb O O Al O", "tags": "0110111100111100010000100000110111010111101111010000110011100111100010102121122122212112121111111122221112222122121112211221221112222211211222111111111111111111111", "positions_angstrom": [[9.99, 1.163, 5.454], [7.051, 0.963, 11.052], [3.406, 1.733, 14.671], [6.334, 0.602, 7.244], [10.413, 8.51, 9.377], [7.251, 5.233, 12.378], [7.91, 3.88, 11.872], [0.812, 9.782, 11.347], [8.33, 4.993, 7.947], [7.31, 4.896, 9.211], [0.447, 1.674, 9.26], [4.563, 8.499, 10.032], [8.425, 9.31, 10.698], [0.778, 2.997, 10.203], [10.016, 8.405, 7.835], [2.273, 7.023, 7.064], [2.165, 5.665, 6.166], [7.78, 6.615, 11.687], [5.89, 4.426, 8.53], [10.462, 2.546, 6.244], [2.137, 4.033, 8.236], [7.879, 7.685, 6.021], [4.937, 7.434, 16.087], [8.198, 4.75, 6.33], [9.816, 9.944, 7.334], [5.176, 10.099, 6.692], [4.969, 8.501, 6.914], [7.59, 0.715, 6.226], [7.644, 1.186, 12.561], [7.202, 6.311, 10.103], [8.616, 7.689, 7.459], [3.589, 7.159, 15.266], [1.897, 4.054, 9.815], [9.973, 9.7, 10.396], [2.608, 6.528, 8.589], [7.806, 3.749, 10.25], [9.007, 10.452, 6.009], [1.347, 2.566, 13.135], [8.783, 6.29, 14.86], [7.074, 10.119, 10.206], [2.896, 0.812, 12.01], [3.49, 7.952, 6.47], [7.569, 7.348, 14.583], [9.386, 6.644, 11.51], [9.791, 0.721, 9.818], [7.242, 2.759, 12.775], [8.546, 9.016, 5.257], [1.347, 5.538, 10.582], [6.987, 0.029, 8.609], [0.841, 7.789, 7.114], [8.214, 6.169, 5.487], [1.482, 3.083, 5.883], [5.873, 9.129, 10.692], [2.369, 1.365, 13.485], [6.249, 7.796, 6.176], [5.566, 3.624, 7.132], [2.984, 6.096, 10.095], [7.38, 7.616, 12.921], [1.839, 0.855, 9.461], [2.477, 4.132, 6.651], [10.492, 2.224, 7.826], [9.561, 3.966, 12.175], [3.274, 9.435, 10.196], [4.026, 7.098, 10.756], [7.9, 8.78, 15.279], [5.664, 2.043, 7.444], [4.088, 3.887, 6.503], [4.992, 8.235, 8.503], [2.221, 10.483, 10.811], [6.736, 4.058, 6.083], [3.407, 4.515, 10.309], [9.41, 3.754, 5.9], [3.543, 0.344, 21.729], [8.634, 0.47, 19.565], [2.131, 5.601, 22.214], [9.276, 0.5, 15.385], [2.386, 8.982, 20.067], [8.752, 2.102, 23.693], [8.754, 9.098, 23.695], [4.853, 6.649, 17.567], [1.016, 0.352, 21.928], [6.267, 3.853, 21.929], [0.694, 9.102, 23.74], [6.336, 5.474, 18.372], [10.048, 0.351, 23.321], [0.865, 5.43, 16.199], [2.43, 5.613, 20.038], [2.132, 9.101, 22.214], [5.041, 5.585, 19.899], [8.753, 5.603, 23.696], [9.736, 3.346, 14.923], [8.754, 3.593, 19.581], [7.472, 2.1, 20.092], [4.191, 0.945, 17.477], [7.879, 5.583, 19.957], [5.058, 3.876, 17.919], [3.785, 7.274, 19.564], [6.069, 2.003, 17.746], [8.795, 7.346, 21.736], [3.502, 9.099, 23.687], [8.796, 0.346, 21.738], [0.693, 2.102, 23.742], [1.146, 8.871, 18.383], [4.824, 9.079, 19.272], [1.307, 5.569, 18.166], [6.268, 0.354, 21.928], [3.542, 3.848, 21.731], [1.014, 3.851, 21.926], [4.795, 7.351, 23.315], [9.354, 1.866, 17.883], [7.383, 9.102, 22.221], [2.13, 2.102, 22.213], [7.637, 9.159, 20.206], [5.941, 2.101, 23.742], [1.642, 0.148, 14.288], [7.504, 3.829, 18.001], [2.39, 3.792, 18.143], [4.795, 0.35, 23.314], [10.048, 3.85, 23.32], [0.93, 2.308, 18.651], [2.409, 2.157, 20.117], [1.017, 7.35, 21.928], [6.268, 7.353, 21.93], [3.833, 3.766, 19.58], [4.795, 3.851, 23.315], [5.942, 5.601, 23.743], [6.997, 0.148, 18.291], [2.524, 0.638, 16.22], [4.89, 1.985, 19.69], [7.382, 2.102, 22.22], [3.5, 2.099, 23.684], [3.502, 5.602, 23.685], [0.695, 5.6, 23.74], [10.047, 7.35, 23.32], [10.102, 1.96, 20.137], [8.717, 7.563, 19.595], [3.544, 7.347, 21.729], [5.368, 8.934, 16.533], [9.843, 9.412, 19.057], [8.792, 3.85, 21.738], [7.382, 5.602, 22.222], [5.942, 9.103, 23.742], [3.675, 0.394, 19.507], [2.439, 7.307, 18.066], [0.059, 5.496, 11.973], [6.209, 6.741, 15.274], [6.764, 1.431, 16.05], [10.133, 2.622, 13.285], [2.789, 5.157, 14.817], [9.781, 1.968, 16.159], [10.119, 5.177, 14.961], [10.458, 4.213, 18.781], [7.219, 7.502, 18.249], [1.055, 1.961, 16.534], [7.524, 0.054, 15.228], [9.277, 1.24, 12.638], [1.354, 9.398, 16.478], [6.992, 0.187, 13.579], [10.465, 9.183, 14.621], [10.436, 7.026, 18.681], [0.724, 5.544, 13.563], [6.205, 9.056, 18.108], [1.889, 0.381, 18.42]]}, "structure_after_r2SCAN": {"cell_angstrom": [10.5, 10.5, 29.0], "elements": "O O O Si O O Si O O Si Si Si O O Si Si O Si O Si O Si Si Si O O Si O Si O O O Si Si O O Si O O Si O O Si O O O O O O O O O O Si O Si Si O O Si O O O O O O O O Si O O O O Hf Hf O O O O O O O O Hf Hf O O Hf O O O Hf O O O O Hf Hf O O O O Hf O Hf O O O Hf O Hf Hf O O O O O Hf Hf Hf O O O Hf Hf O O Hf O Hf O O O Hf O Hf O O O O Hf O Hf O Al O O Al Pb Al Al O O O Al O O O Pb O O Al O", "tags": "0110111100111100010000100000110111010111101111010000110011100111100010102121122122212112121111111122221112222122121112211221221112222211211222111111111111111111111", "positions_angstrom": [[9.99, 1.163, 5.454], [6.997, 0.997, 10.998], [3.437, 1.673, 14.557], [6.334, 0.602, 7.244], [10.388, 8.518, 9.377], [7.261, 5.218, 12.329], [7.912, 3.853, 11.853], [0.804, 9.802, 11.319], [8.33, 4.993, 7.947], [7.31, 4.896, 9.211], [0.458, 1.65, 9.241], [4.555, 8.475, 10.03], [8.402, 9.33, 10.687], [0.827, 2.948, 10.2], [10.016, 8.405, 7.835], [2.273, 7.023, 7.064], [2.165, 5.665, 6.166], [7.803, 6.589, 11.629], [5.89, 4.426, 8.53], [10.462, 2.546, 6.244], [2.137, 4.033, 8.236], [7.879, 7.685, 6.021], [4.957, 7.289, 15.896], [8.198, 4.75, 6.33], [9.816, 9.944, 7.334], [5.176, 10.099, 6.692], [4.969, 8.501, 6.914], [7.59, 0.715, 6.226], [7.621, 1.175, 12.503], [7.185, 6.318, 10.064], [8.616, 7.689, 7.459], [3.64, 7.031, 15.018], [1.926, 4.023, 9.815], [9.949, 9.716, 10.392], [2.608, 6.528, 8.589], [7.805, 3.74, 10.227], [9.007, 10.452, 6.009], [1.355, 2.464, 13.02], [8.85, 6.228, 14.712], [7.045, 10.128, 10.203], [2.961, 0.8, 11.876], [3.49, 7.952, 6.47], [7.624, 7.285, 14.482], [9.402, 6.59, 11.399], [9.781, 0.72, 9.779], [7.233, 2.745, 12.763], [8.546, 9.016, 5.257], [1.381, 5.5, 10.557], [6.987, 0.029, 8.609], [0.841, 7.789, 7.114], [8.214, 6.169, 5.487], [1.482, 3.083, 5.883], [5.836, 9.152, 10.69], [2.418, 1.299, 13.368], [6.249, 7.796, 6.176], [5.566, 3.624, 7.132], [3.015, 6.063, 10.076], [7.433, 7.612, 12.832], [1.831, 0.794, 9.374], [2.477, 4.132, 6.651], [10.492, 2.224, 7.826], [9.564, 3.931, 12.12], [3.219, 9.346, 10.14], [4.062, 7.056, 10.739], [7.943, 8.701, 15.203], [5.664, 2.043, 7.444], [4.088, 3.887, 6.503], [4.992, 8.235, 8.503], [2.219, 10.448, 10.74], [6.736, 4.058, 6.083], [3.442, 4.482, 10.28], [9.41, 3.754, 5.9], [3.545, 0.162, 21.521], [8.657, 0.278, 19.369], [2.133, 5.418, 22.006], [9.332, 0.426, 15.148], [2.386, 8.81, 19.857], [8.754, 1.92, 23.485], [8.755, 8.916, 23.486], [4.852, 6.46, 17.34], [1.018, 0.169, 21.72], [6.269, 3.67, 21.721], [0.696, 8.92, 23.532], [6.338, 5.306, 18.174], [10.049, 0.168, 23.113], [0.916, 5.31, 16.058], [2.438, 5.439, 19.844], [2.134, 8.918, 22.006], [5.047, 5.426, 19.698], [8.754, 5.42, 23.488], [9.762, 3.27, 14.808], [8.765, 3.426, 19.391], [7.466, 1.922, 19.839], [4.223, 0.781, 17.31], [7.881, 5.41, 19.75], [5.072, 3.695, 17.75], [3.794, 7.108, 19.375], [6.146, 1.872, 17.633], [8.797, 7.163, 21.528], [3.504, 8.916, 23.479], [8.797, 0.164, 21.529], [0.695, 1.92, 23.533], [1.156, 8.696, 18.181], [4.842, 8.899, 19.091], [1.313, 5.4, 18.03], [6.27, 0.171, 21.72], [3.544, 3.666, 21.522], [1.016, 3.668, 21.718], [4.797, 7.168, 23.107], [9.359, 1.684, 17.703], [7.385, 8.92, 22.013], [2.132, 1.92, 22.005], [7.64, 8.976, 19.993], [5.943, 1.919, 23.534], [1.74, 0.019, 14.106], [7.528, 3.679, 17.79], [2.401, 3.621, 17.957], [4.796, 0.168, 23.106], [10.049, 3.668, 23.112], [0.945, 2.135, 18.47], [2.419, 1.973, 19.912], [1.019, 7.168, 21.719], [6.27, 7.17, 21.722], [3.841, 3.588, 19.393], [4.797, 3.668, 23.106], [5.944, 5.418, 23.534], [7.03, -0.043, 18.08], [2.561, 0.493, 16.068], [4.901, 1.808, 19.525], [7.384, 1.92, 22.012], [3.502, 1.917, 23.476], [3.504, 5.42, 23.477], [0.697, 5.418, 23.532], [10.049, 7.168, 23.112], [10.107, 1.79, 19.95], [8.715, 7.386, 19.394], [3.546, 7.164, 21.521], [5.351, 8.786, 16.366], [9.84, 9.23, 18.821], [8.794, 3.667, 21.529], [7.384, 5.419, 22.014], [5.944, 8.921, 23.534], [3.694, 0.22, 19.314], [2.451, 7.136, 17.869], [0.064, 5.454, 11.912], [6.266, 6.634, 15.107], [6.842, 1.345, 15.917], [10.149, 2.554, 13.184], [2.84, 5.009, 14.722], [9.796, 1.857, 16.004], [10.167, 5.096, 14.843], [10.46, 4.028, 18.576], [7.222, 7.325, 18.037], [1.067, 1.807, 16.359], [7.578, -0.037, 15.109], [9.252, 1.229, 12.489], [1.36, 9.243, 16.27], [7.002, 0.115, 13.472], [10.522, 9.094, 14.416], [10.451, 6.858, 18.508], [0.78, 5.464, 13.462], [6.222, 8.886, 17.925], [1.913, 0.204, 18.211]]}, "run_times": ["melt and quench of 2 cells with the learned potential PET-MAD, 64 runs (163 atoms): 2,264 to 5,360 s each on 4 vCPUs (AMD EPYC, Intel Xeon).", "r²SCAN relaxation, 128 runs (163 atoms): 98 to 851 s each on 16 vCPUs (AMD EPYC, Intel Xeon).", "HSE06 single point, 4 runs (163 atoms): 408 to 839 s each on 16 vCPUs (AMD EPYC, Intel Xeon)."]}